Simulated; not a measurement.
{"formula": "Ca2Ir3AuGa4", "space_group": "P-4m2", "property": "Mössbauer parameters", "of": {"nucleus": "197Au"}, "method": {"name": "r²SCAN", "program": "dft", "known_error": "Those of linear gold(I) were 11 to 38% too small, and those of square-planar gold(III) up to 1.9 mm/s off, most of all where the measured one is near zero."}, "notes": ["Spin–orbit coupling is left out, which can move the gradients at and beside Ir and Au. In our tests it moved some heavy elements' by next to nothing, and Bi's in Bi₂Se₃ by over half.", "The line was fitted to shifts from −1.47 to +2.45 mm/s, so one outside that range may be further off."], "values": {"sites": {"Au": {"isomer_shift_mm_per_s": null, "quadrupole_splitting_mm_per_s": 2.69, "Vzz_1e21_V_per_m2": 25.4, "asymmetry": 0, "Vzz_axis": "along c"}}}, "structure": {"cell": {"a": 4.151, "c": 10.687}, "sites": [["Ca", "2g", 0, 0.5, 0.2571], ["Ir", "1a", 0, 0, 0], ["Ir", "2g", 0, 0.5, 0.6326], ["Au", "1b", 0.5, 0.5, 0], ["Ga", "1c", 0.5, 0.5, 0.5], ["Ga", "1d", 0, 0, 0.5], ["Ga", "2g", 0, 0.5, 0.8619]], "relaxed_in": "r²SCAN", "starting_structure": "a calculated one from the Alexandria database"}, "ground_state": {"method": "r²SCAN", "program": "dft", "energy_above_hull_meV_per_atom": 29, "magnetic_order": "none"}, "notes_on_the_results": {"notes": ["The parameters are for atoms at rest. Velocities are for the γ ray of 77.3 keV. The splitting has the sign of eQVzz, for the ground level's tabulated quadrupole moment Q of +547 mb (Stone, IAEA, INDC(NDS)-0833, 2021).", "At Au the isomer shift comes out as +2.79 mm/s.", "By Löwdin's projections in the DFT code, Au's d orbitals hold 9.54 electrons, and dxy + dx²−y² − (dxz + dyz)/2 − dz² is −0.04, with z along the axis of Vzz. These counts move charge from anions to cations, so they compare only between sites with like neighbours, and to about 0.03 electron. A positive imbalance makes Vzz more positive, but uneven p orbitals, which aren't counted, often outweigh it.", "The isomer shift is against a source in Pt, from the density at the nucleus by a straight line that is fitted to the measured shifts of 12 sites. It misses those by nearly a fifth of their range, so the shift isn't given as a value."]}, "run_times": {"this_property": ["r²SCAN single point with electric field gradients (10 atoms, 2,250 k-points): 2.2 min on 4 vCPUs (Intel Xeon).", "r²SCAN single point with electric field gradients on a coarser k-mesh as a check (10 atoms, 968 k-points): 2.3 min on 4 vCPUs (Intel Xeon).", "r²SCAN single point (10 atoms, 486 k-points): 48 s on 4 vCPUs (AMD EPYC).", "Together these used 21 vCPU-minutes."]}}